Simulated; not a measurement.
{"material": "amorphous Ba₀.₆Al₀.₄O₁.₂ on InGaAs₂", "family": "amorphous insulators on silicon, germanium and other cubic channels", "design": {"channel": "InGaAs2", "host": "Ba", "guest": "Al", "share": 0.4, "nitrogen": 0}, "what": "one periodic stack of amorphous Ba₀.₆Al₀.₄O₁.₂ and InGaAs₂(001), with two interfaces", "formula": "Al26Ba39Ga24In24As40O90", "method": "A stack is periodic, with two abrupt interfaces on InGaAs₂(001), and has no native oxide, interlayer, hydrogen or fixed charge. Both of the channel's faces end in Ga and In. The insulator has just enough extra anions to take the electrons of the faces' cut bonds. The channel is an unstrained, ordered cell of eight atoms, and not a random alloy. The insulator was melted and quenched between the faces by the learned potential PET-MAD, with every mass set to 25 u, under restraints that keep the channel whole, its back bonds free of anions, the anions apart and the film unpolarised. Then r²SCAN relaxed it for up to about eight steps at one k-point, with the channel's inner planes held, and lined up the two sides by the potentials at their atoms. The insulator's edges are medians over 6 cells of the glass alone, which PET-MAD quenched and r²SCAN relaxed. They are from PBE0 with 1/ε∞ of exact exchange, in one snapshot of PET-MAD's zero-point and 300 K vibrations. The channel's edges are HSE06's at r²SCAN's lattice, with the valence edge raised as spin–orbit coupling raises r²SCAN's. The code is our DFT code, but for the channel's lattice and spin–orbit shift and the glass's ε∞, which are VASP's.", "check_against_measurements": {"summary": "This method failed its check, against internal photoemission from one group on 12 channels and photoemission from seven groups on silicon. Between channels, a change in the insulator's conduction edge over the channel's valence edge was 0.68 eV off (root mean square), where 0.5 was allowed and predicting no change gives 0.70. A change of insulator was 0.69 eV off for electrons, against 0.64, and 0.87 for holes, against 0.92. Without silica, both were about twice as far off as predicting no change. Against internal photoemission, the conduction edges of insulators other than silica lay 0.5 eV too low on silicon, on average, and 0.5 eV too high on germanium. Barriers for holes were 0.7 eV too high on average, and Al₂O₃'s and HfO₂'s on silicon 0.9 to 2.3 eV too high. Nine of the alloy channels weren't compared, SiGe among them. The channel's gap, which the barrier for electrons subtracts, is unchecked, as are the density, the permittivity and the bonds.", "properties": {}}, "caveats": ["The potential feels no long-range field, and it sets where the ions near the interface end up, and so the interface's dipole. Melting eight pairs again in r²SCAN moved their mean barriers by up to 0.7 eV, and the standard errors leave that out.", "A stack has a gap if r²SCAN gives it over 0.3 eV at its one k-point. The others are averaged in, and the mean is unsound if they are the majority.", "By our own rule, a cell is partly crystallised if its cations' strongest Bragg peak is over half a perfect crystal's. Glassy ones have 0.15 to 0.4 of it, and some lie between.", "The hybrid's gaps of these glasses can miss those of real films by about 2 eV either way. Silica's is 9.9 eV against a measured 8.9 (Afanas'ev and Stesmans, 2000)."], "this_stack": {"electron_barrier_ev": 2.514, "hole_barrier_ev": 2.323, "r2scan_gap_at_one_k_point_ev": 1.52}, "mean_of_all_stacks": {"electron_barrier_ev": 2.666, "hole_barrier_ev": 2.172, "percent_with_a_gap": 100.0}, "partly_crystallised": false, "strongest_bragg_peak_of_the_cations": 0.186, "mean_atom_of_the_channel_faces": {"bonds_to_insulator_anions": 2.062, "bonds_to_insulator_cations": 0.125, "bonds_along_the_face": 0.0, "share_with_under_four_bonds": 0.062}, "largest_force_left_ev_angstrom": 0.081, "quench_ps": 13.8, "structure_from_learned_potential": {"lattice_angstrom": [[11.782, 0.0, 0.0], [0.0, 11.782, 0.0], [0.0, 0.0, 38.205]], "sites_fractional": [["Ga", 0.9952, 0.0286, 0.3877], ["In", 0.2349, 0.2204, 0.3861], ["Ga", 0.9735, 0.4878, 0.3895], ["In", 0.2833, 0.782, 0.3899], ["Ga", 0.516, 0.9903, 0.3851], ["In", 0.7792, 0.284, 0.3742], ["Ga", 0.5318, 0.5033, 0.393], ["In", 0.7315, 0.7241, 0.3756], ["As", 0.116, 0.3763, 0.3522], ["As", 0.3927, 0.1216, 0.3483], ["As", 0.1105, 0.8752, 0.3517], ["As", 0.392, 0.6255, 0.3516], ["As", 0.6071, 0.3774, 0.3462], ["As", 0.8883, 0.1277, 0.343], ["As", 0.6101, 0.868, 0.3421], ["As", 0.8932, 0.6191, 0.3452], ["Ga", 0.0077, 0.2571, 0.3076], ["In", 0.2476, 0.9966, 0.3103], ["Ga", 0.0074, 0.7548, 0.3087], ["In", 0.2534, 0.5046, 0.3114], ["Ga", 0.4954, 0.2464, 0.3078], ["In", 0.7477, 0.9974, 0.3072], ["Ga", 0.4917, 0.7421, 0.3071], ["In", 0.7494, 0.5003, 0.3074], ["As", 0.1151, 0.125, 0.2698], ["As", 0.385, 0.375, 0.2698], ["As", 0.1151, 0.625, 0.2698], ["As", 0.385, 0.875, 0.2698], ["As", 0.6151, 0.125, 0.2698], ["As", 0.885, 0.375, 0.2698], ["As", 0.6151, 0.625, 0.2698], ["As", 0.885, 0.875, 0.2698], ["Ga", 0.0, 0.0, 0.2313], ["In", 0.25, 0.25, 0.2313], ["Ga", 0.0, 0.5, 0.2313], ["In", 0.25, 0.75, 0.2313], ["Ga", 0.5, 0.0, 0.2313], ["In", 0.75, 0.25, 0.2313], ["Ga", 0.5, 0.5, 0.2313], ["In", 0.75, 0.75, 0.2313], ["As", 0.1151, 0.375, 0.1927], ["As", 0.385, 0.125, 0.1927], ["As", 0.1151, 0.875, 0.1927], ["As", 0.385, 0.625, 0.1927], ["As", 0.6151, 0.375, 0.1927], ["As", 0.885, 0.125, 0.1927], ["As", 0.6151, 0.875, 0.1927], ["As", 0.885, 0.625, 0.1927], ["Ga", 0.0, 0.25, 0.1542], ["In", 0.25, 0.0, 0.1542], ["Ga", 0.0, 0.75, 0.1542], ["In", 0.25, 0.5, 0.1542], ["Ga", 0.5, 0.25, 0.1542], ["In", 0.75, 0.0, 0.1542], ["Ga", 0.5, 0.75, 0.1542], ["In", 0.75, 0.5, 0.1542], ["As", 0.1151, 0.125, 0.1156], ["As", 0.385, 0.375, 0.1156], ["As", 0.1151, 0.625, 0.1156], ["As", 0.385, 0.875, 0.1156], ["As", 0.6151, 0.125, 0.1156], ["As", 0.885, 0.375, 0.1156], ["As", 0.6151, 0.625, 0.1156], ["As", 0.885, 0.875, 0.1156], ["Ga", 0.9957, 0.0014, 0.0771], ["In", 0.2427, 0.2585, 0.077], ["Ga", 0.0, 0.5001, 0.077], ["In", 0.2503, 0.7498, 0.0751], ["Ga", 0.4985, 0.9995, 0.0775], ["In", 0.7464, 0.2546, 0.0773], ["Ga", 0.4982, 0.5004, 0.0784], ["In", 0.7488, 0.7565, 0.0758], ["As", 0.1079, 0.3775, 0.0364], ["As", 0.3869, 0.1351, 0.0412], ["As", 0.1157, 0.8878, 0.0376], ["As", 0.3732, 0.6022, 0.0396], ["As", 0.611, 0.3797, 0.0385], ["As", 0.869, 0.1207, 0.0383], ["As", 0.607, 0.8775, 0.0356], ["As", 0.8891, 0.6289, 0.0377], ["Ga", 0.9929, 0.2358, 0.0017], ["In", 0.236, 0.0413, 0.0028], ["Ga", 0.0274, 0.7375, 0.0009], ["In", 0.2322, 0.4964, 0.9902], ["Ga", 0.4842, 0.2657, 1.0], ["In", 0.7014, 0.046, 0.9985], ["Ga", 0.4989, 0.7185, 0.005], ["In", 0.7291, 0.5221, 0.0024], ["Ba", 0.4699, 0.4948, 0.9177], ["Al", 0.6497, 0.6749, 0.8614], ["O", 0.4226, 0.5075, 0.6056], ["O", 0.409, 0.4014, 0.7749], ["O", 0.6978, 0.4085, 0.8908], ["O", 0.2042, 0.813, 0.9321], ["O", 0.4105, 0.5561, 0.6802], ["Ba", 0.244, 0.4145, 0.8182], ["Al", 0.2654, 0.3107, 0.5386], ["O", 0.8779, 0.1077, 0.6845], ["Ba", 0.7747, 0.773, 0.5316], ["Al", 0.3898, 0.7693, 0.8578], ["O", 0.738, 0.937, 0.4802], ["O", 0.3671, 0.897, 0.8818], ["Al", 0.97, 0.046, 0.653], ["O", 0.5007, 0.6772, 0.8722], ["Ba", 0.4334, 0.7753, 0.6996], ["Al", 0.083, 0.5141, 0.636], ["O", 0.2244, 0.4525, 0.5561], ["O", 0.6656, 0.9392, 0.5929], ["O", 0.1531, 0.6567, 0.4823], ["O", 0.6446, 0.6036, 0.4053], ["Al", 0.9432, 0.847, 0.7454], ["O", 0.8554, 0.7639, 0.7185], ["Ba", 0.1619, 0.2453, 0.6553], ["O", 0.0959, 0.0041, 0.6742], ["Al", 0.7476, 0.9595, 0.4348], ["Al", 0.5002, 0.3098, 0.7961], ["O", 0.0062, 0.3889, 0.636], ["Ba", 0.2459, 0.4891, 0.7231], ["O", 0.3437, 0.7279, 0.5607], ["O", 0.7457, 0.9956, 0.9483], ["O", 0.6204, 0.6604, 0.4987], ["Al", 0.3418, 0.5737, 0.6406], ["Al", 0.3188, 0.8092, 0.5988], ["O", 0.0057, 0.5751, 0.4277], ["Ba", 0.4856, 0.8819, 0.5298], ["O", 0.0437, 0.6122, 0.6047], ["O", 0.7772, 0.3363, 0.8192], ["O", 0.8291, 0.1934, 0.76], ["O", 0.9471, 0.7921, 0.7882], ["Al", 0.9326, 0.1361, 0.7268], ["O", 0.757, 0.8166, 0.4201], ["O", 0.244, 0.7243, 0.8644], ["O", 0.9628, 0.7716, 0.9586], ["Ba", 0.8924, 0.8742, 0.8438], ["Al", 0.8006, 0.0025, 0.5945], ["O", 0.3274, 0.2788, 0.583], ["Ba", 0.495, 0.2341, 0.4686], ["O", 0.0947, 0.925, 0.8775], ["O", 0.6916, 0.7982, 0.8406], ["O", 0.7406, 0.6436, 0.898], ["Ba", 0.8286, 0.272, 0.6383], ["O", 0.0952, 0.4465, 0.9529], ["O", 0.8902, 0.0105, 0.4241], ["Ba", 0.5422, 0.7587, 0.4455], ["Al", 0.6805, 0.4153, 0.8446], ["O", 0.0034, 0.2749, 0.717], ["O", 0.8788, 0.9694, 0.5564], ["O", 0.3104, 0.7179, 0.6365], ["Ba", 0.7489, 0.5001, 0.4662], ["Ba", 0.4675, 0.6115, 0.7944], ["O", 0.408, 0.8092, 0.8142], ["O", 0.1102, 0.109, 0.4082], ["O", 0.2942, 0.963, 0.7233], ["Al", 0.1479, 0.9792, 0.7173], ["O", 0.7251, 0.4423, 0.6673], ["O", 0.1438, 0.2278, 0.5311], ["O", 0.876, 0.9883, 0.7449], ["O", 0.8171, 0.4927, 0.9548], ["Ba", 0.4714, 0.5779, 0.5404], ["O", 0.0134, 0.1409, 0.6209], ["O", 0.6098, 0.6365, 0.9807], ["Ba", 0.1386, 0.683, 0.5516], ["O", 0.5356, 0.1443, 0.8841], ["O", 0.5848, 0.1683, 0.9764], ["Ba", 0.5175, 0.1267, 0.5868], ["Al", 0.2218, 0.8569, 0.8882], ["Al", 0.7926, 0.5082, 0.9082], ["O", 0.301, 0.587, 0.9447], ["Ba", 0.9956, 0.2517, 0.459], ["O", 0.5885, 0.7954, 0.6527], ["Ba", 0.0756, 0.7798, 0.6524], ["O", 0.7718, 0.4484, 0.7525], ["O", 0.3996, 0.9135, 0.4072], ["Al", 0.7677, 0.0518, 0.772], ["Ba", 0.9965, 0.388, 0.546], ["O", 0.3686, 0.3452, 0.5076], ["O", 0.9198, 0.6261, 0.4957], ["O", 0.1022, 0.1435, 0.9838], ["O", 0.1093, 0.2911, 0.7865], ["Ba", 0.1865, 0.7856, 0.7918], ["O", 0.8776, 0.9491, 0.6323], ["Al", 0.3046, 0.4216, 0.5937], ["Ba", 0.0839, 0.0398, 0.5677], ["O", 0.8732, 0.3793, 0.4088], ["O", 0.9333, 0.4613, 0.901], ["O", 0.2477, 0.2607, 0.721], ["Ba", 0.7535, 0.1161, 0.5198], ["O", 0.094, 0.5744, 0.6782], ["O", 0.4297, 0.1907, 0.8152], ["O", 0.6076, 0.2806, 0.7667], ["Al", 0.1218, 0.2383, 0.7439], ["Ba", 0.9077, 0.4797, 0.7019], ["Al", 0.5744, 0.8351, 0.6085], ["O", 0.3016, 0.2378, 0.4352], ["Ba", 0.7093, 0.1998, 0.9211], ["O", 0.2761, 0.0497, 0.9504], ["Ba", 0.5608, 0.9744, 0.8262], ["O", 0.4386, 0.9019, 0.6004], ["O", 0.631, 0.0126, 0.7599], ["O", 0.8382, 0.3107, 0.4987], ["O", 0.6699, 0.5581, 0.8325], ["O", 0.3378, 0.8391, 0.4865], ["O", 0.351, 0.3217, 0.88], ["O", 0.5281, 0.0984, 0.5246], ["O", 0.1678, 0.6751, 0.9899], ["O", 0.5643, 0.6556, 0.7394], ["O", 0.8018, 0.0447, 0.8167], ["O", 0.1719, 0.837, 0.4337], ["Al", 0.7497, 0.3199, 0.7733], ["Ba", 0.4633, 0.9839, 0.9346], ["Ba", 0.5751, 0.4498, 0.7172], ["Ba", 0.9498, 0.2077, 0.8223], ["O", 0.7506, 0.1464, 0.5904], ["O", 0.3867, 0.3502, 0.9725], ["Ba", 0.9618, 0.7952, 0.4439], ["Ba", 0.4104, 0.1178, 0.7464], ["O", 0.0767, 0.429, 0.484], ["Ba", 0.0929, 0.6259, 0.9125], ["O", 0.3349, 0.6699, 0.4331], ["Ba", 0.6189, 0.5855, 0.6342], ["Al", 0.2798, 0.7274, 0.9612], ["Ba", 0.2884, 0.4543, 0.4533], ["Al", 0.9518, 0.4134, 0.9456], ["Ba", 0.7523, 0.7782, 0.9518], ["O", 0.0837, 0.8522, 0.7304], ["Ba", 0.2683, 0.0203, 0.4522], ["Ba", 0.0426, 0.9708, 0.9421], ["O", 0.6025, 0.7186, 0.5799], ["O", 0.9195, 0.2772, 0.9601], ["O", 0.5059, 0.4293, 0.4336], ["Ba", 0.2335, 0.2559, 0.9342], ["O", 0.0791, 0.0913, 0.7425], ["O", 0.6249, 0.0324, 0.4177], ["O", 0.4076, 0.7924, 0.9729], ["Al", 0.4576, 0.2414, 0.8597], ["Ba", 0.7371, 0.9131, 0.6899], ["O", 0.2472, 0.5931, 0.7799], ["Al", 0.2509, 0.7481, 0.4625], ["O", 0.1829, 0.8673, 0.5936], ["Ba", 0.7595, 0.6621, 0.7734], ["Al", 0.0368, 0.5652, 0.4735], ["O", 0.5434, 0.3571, 0.8386], ["O", 0.2318, 0.4667, 0.6323]]}, "structure_after_r2scan": {"lattice_angstrom": [[11.782, 0.0, 0.0], [0.0, 11.782, 0.0], [0.0, 0.0, 38.205]], "sites_fractional": [["Ga", 0.0003, 0.025, 0.3871], ["In", 0.2382, 0.22, 0.3868], ["Ga", 0.9688, 0.4904, 0.3888], ["In", 0.2844, 0.7886, 0.3934], ["Ga", 0.5146, 0.9921, 0.3861], ["In", 0.7736, 0.2793, 0.3732], ["Ga", 0.5318, 0.5049, 0.3931], ["In", 0.7321, 0.7238, 0.3745], ["As", 0.1153, 0.3754, 0.3527], ["As", 0.3934, 0.1222, 0.3481], ["As", 0.112, 0.8729, 0.352], ["As", 0.39, 0.6287, 0.3532], ["As", 0.6039, 0.3765, 0.3458], ["As", 0.8898, 0.1269, 0.3428], ["As", 0.6069, 0.8682, 0.3424], ["As", 0.8932, 0.6198, 0.3439], ["Ga", 0.0079, 0.2576, 0.308], ["In", 0.2477, 0.9964, 0.3107], ["Ga", 0.0079, 0.7557, 0.3084], ["In", 0.2532, 0.5049, 0.3124], ["Ga", 0.4951, 0.2459, 0.3073], ["In", 0.7471, 0.9968, 0.3078], ["Ga", 0.4902, 0.7413, 0.3076], ["In", 0.7482, 0.4986, 0.3075], ["As", 0.1151, 0.125, 0.2698], ["As", 0.385, 0.375, 0.2698], ["As", 0.1151, 0.625, 0.2698], ["As", 0.385, 0.875, 0.2698], ["As", 0.6151, 0.125, 0.2698], ["As", 0.885, 0.375, 0.2698], ["As", 0.6151, 0.625, 0.2698], ["As", 0.885, 0.875, 0.2698], ["Ga", 0.0, 0.0, 0.2313], ["In", 0.25, 0.25, 0.2313], ["Ga", 0.0, 0.5, 0.2313], ["In", 0.25, 0.75, 0.2313], ["Ga", 0.5, 0.0, 0.2313], ["In", 0.75, 0.25, 0.2313], ["Ga", 0.5, 0.5, 0.2313], ["In", 0.75, 0.75, 0.2313], ["As", 0.1151, 0.375, 0.1927], ["As", 0.385, 0.125, 0.1927], ["As", 0.1151, 0.875, 0.1927], ["As", 0.385, 0.625, 0.1927], ["As", 0.6151, 0.375, 0.1927], ["As", 0.885, 0.125, 0.1927], ["As", 0.6151, 0.875, 0.1927], ["As", 0.885, 0.625, 0.1927], ["Ga", 0.0, 0.25, 0.1542], ["In", 0.25, 0.0, 0.1542], ["Ga", 0.0, 0.75, 0.1542], ["In", 0.25, 0.5, 0.1542], ["Ga", 0.5, 0.25, 0.1542], ["In", 0.75, 0.0, 0.1542], ["Ga", 0.5, 0.75, 0.1542], ["In", 0.75, 0.5, 0.1542], ["As", 0.1151, 0.125, 0.1156], ["As", 0.385, 0.375, 0.1156], ["As", 0.1151, 0.625, 0.1156], ["As", 0.385, 0.875, 0.1156], ["As", 0.6151, 0.125, 0.1156], ["As", 0.885, 0.375, 0.1156], ["As", 0.6151, 0.625, 0.1156], ["As", 0.885, 0.875, 0.1156], ["Ga", 0.9975, 0.0007, 0.0773], ["In", 0.2463, 0.2551, 0.0768], ["Ga", 0.0004, 0.4994, 0.0771], ["In", 0.2514, 0.7487, 0.0752], ["Ga", 0.5005, 0.9979, 0.0771], ["In", 0.7481, 0.2529, 0.0775], ["Ga", 0.4995, 0.4981, 0.078], ["In", 0.7501, 0.7546, 0.0759], ["As", 0.1081, 0.375, 0.037], ["As", 0.3908, 0.1321, 0.0406], ["As", 0.1175, 0.8875, 0.0379], ["As", 0.3733, 0.6007, 0.0397], ["As", 0.6129, 0.3757, 0.0385], ["As", 0.8734, 0.1199, 0.0393], ["As", 0.61, 0.8748, 0.0354], ["As", 0.8902, 0.6275, 0.0378], ["Ga", 0.9953, 0.2337, 0.0015], ["In", 0.2381, 0.0385, 0.0021], ["Ga", 0.0261, 0.7395, 0.0013], ["In", 0.2212, 0.5045, 0.9916], ["Ga", 0.496, 0.255, 0.9988], ["In", 0.7154, 0.0378, 0.9982], ["Ga", 0.4999, 0.7171, 0.005], ["In", 0.7294, 0.5208, 0.0029], ["Ba", 0.474, 0.4889, 0.9204], ["Al", 0.6494, 0.668, 0.8615], ["O", 0.4304, 0.4883, 0.6066], ["O", 0.4202, 0.3932, 0.7761], ["O", 0.6991, 0.4035, 0.8924], ["O", 0.2029, 0.8117, 0.9326], ["O", 0.419, 0.5402, 0.681], ["Ba", 0.2542, 0.3994, 0.8199], ["Al", 0.2811, 0.2943, 0.5383], ["O", 0.8875, 0.1016, 0.6855], ["Ba", 0.7759, 0.7641, 0.5344], ["Al", 0.3891, 0.7674, 0.8586], ["O", 0.7474, 0.9315, 0.4783], ["O", 0.3671, 0.8957, 0.8824], ["Al", 0.9741, 0.0361, 0.6531], ["O", 0.5004, 0.6738, 0.8725], ["Ba", 0.4404, 0.7631, 0.6989], ["Al", 0.0912, 0.5015, 0.6383], ["O", 0.232, 0.4329, 0.5563], ["O", 0.6786, 0.9162, 0.587], ["O", 0.1475, 0.6533, 0.4825], ["O", 0.6451, 0.6054, 0.4049], ["Al", 0.9507, 0.838, 0.7468], ["O", 0.8616, 0.7553, 0.7203], ["Ba", 0.1612, 0.2341, 0.6592], ["O", 0.0994, 0.9918, 0.6744], ["Al", 0.7523, 0.9606, 0.4333], ["Al", 0.5081, 0.2986, 0.7973], ["O", 0.0104, 0.3794, 0.6414], ["Ba", 0.2567, 0.4769, 0.7252], ["O", 0.3537, 0.7071, 0.561], ["O", 0.7728, 0.9914, 0.9487], ["O", 0.62, 0.6603, 0.4983], ["Al", 0.3501, 0.5553, 0.6414], ["Al", 0.3304, 0.7903, 0.5988], ["O", 0.9934, 0.574, 0.4283], ["Ba", 0.4836, 0.868, 0.5289], ["O", 0.051, 0.6006, 0.6074], ["O", 0.7837, 0.3269, 0.8214], ["O", 0.8386, 0.1841, 0.7617], ["O", 0.9544, 0.7845, 0.7899], ["Al", 0.942, 0.1272, 0.7281], ["O", 0.7614, 0.8186, 0.418], ["O", 0.2417, 0.7262, 0.8649], ["O", 0.9625, 0.7677, 0.9586], ["Ba", 0.8945, 0.8634, 0.8453], ["Al", 0.8078, 0.9903, 0.5938], ["O", 0.3391, 0.2614, 0.5827], ["Ba", 0.5038, 0.2259, 0.4665], ["O", 0.0937, 0.9282, 0.879], ["O", 0.6925, 0.789, 0.8397], ["O", 0.7414, 0.64, 0.8981], ["Ba", 0.8317, 0.2627, 0.6382], ["O", 0.0926, 0.4496, 0.9543], ["O", 0.8945, 0.0125, 0.4234], ["Ba", 0.5478, 0.7601, 0.4453], ["Al", 0.6849, 0.4068, 0.846], ["O", 0.0155, 0.2654, 0.7199], ["O", 0.8924, 0.9639, 0.5563], ["O", 0.323, 0.7005, 0.6367], ["Ba", 0.7483, 0.4995, 0.4646], ["Ba", 0.471, 0.6059, 0.7954], ["O", 0.4093, 0.8046, 0.8149], ["O", 0.1129, 0.1088, 0.4077], ["O", 0.3016, 0.9519, 0.7217], ["Al", 0.1545, 0.9672, 0.7172], ["O", 0.7321, 0.4267, 0.6697], ["O", 0.1636, 0.2079, 0.5285], ["O", 0.8852, 0.9798, 0.7462], ["O", 0.8181, 0.4922, 0.9554], ["Ba", 0.4863, 0.559, 0.5422], ["O", 0.019, 0.1308, 0.621], ["O", 0.6091, 0.6326, 0.9809], ["Ba", 0.1467, 0.6659, 0.5531], ["O", 0.5421, 0.1348, 0.8852], ["O", 0.5974, 0.1558, 0.9767], ["Ba", 0.5232, 0.1111, 0.5857], ["Al", 0.2211, 0.859, 0.8891], ["Al", 0.7934, 0.5051, 0.9087], ["O", 0.2994, 0.5844, 0.9459], ["Ba", 0.986, 0.2524, 0.4516], ["O", 0.6, 0.7908, 0.6523], ["Ba", 0.0869, 0.7672, 0.6531], ["O", 0.7785, 0.4384, 0.7547], ["O", 0.4004, 0.9196, 0.4103], ["Al", 0.7754, 0.0427, 0.7726], ["Ba", 0.0075, 0.3632, 0.5415], ["O", 0.3851, 0.3373, 0.5084], ["O", 0.9164, 0.616, 0.4969], ["O", 0.105, 0.1421, 0.9841], ["O", 0.119, 0.2728, 0.7896], ["Ba", 0.1911, 0.7767, 0.7925], ["O", 0.8798, 0.9402, 0.6328], ["Al", 0.3122, 0.4033, 0.5942], ["Ba", 0.0988, 0.0262, 0.5691], ["O", 0.8663, 0.3814, 0.4065], ["O", 0.9341, 0.4584, 0.9015], ["O", 0.2594, 0.2477, 0.7241], ["Ba", 0.7579, 0.1032, 0.5194], ["O", 0.1082, 0.5632, 0.6802], ["O", 0.4345, 0.1811, 0.8163], ["O", 0.617, 0.2668, 0.7686], ["Al", 0.1328, 0.2246, 0.7466], ["Ba", 0.9176, 0.4679, 0.7039], ["Al", 0.5869, 0.8196, 0.6072], ["O", 0.3052, 0.2388, 0.4355], ["Ba", 0.7171, 0.1941, 0.921], ["O", 0.2784, 0.0484, 0.95], ["Ba", 0.5666, 0.967, 0.826], ["O", 0.4501, 0.8841, 0.599], ["O", 0.6405, 0.0016, 0.7592], ["O", 0.8399, 0.2986, 0.4964], ["O", 0.6708, 0.5492, 0.8335], ["O", 0.3138, 0.8486, 0.492], ["O", 0.3553, 0.3124, 0.8804], ["O", 0.5317, 0.0852, 0.5231], ["O", 0.1677, 0.6789, 0.9909], ["O", 0.5705, 0.646, 0.7396], ["O", 0.8049, 0.0341, 0.8177], ["O", 0.1673, 0.8395, 0.4352], ["Al", 0.7582, 0.3097, 0.7754], ["Ba", 0.4653, 0.9827, 0.9349], ["Ba", 0.5833, 0.4365, 0.7195], ["Ba", 0.9567, 0.1939, 0.8241], ["O", 0.7494, 0.1308, 0.5916], ["O", 0.4076, 0.3365, 0.9692], ["Ba", 0.9568, 0.7954, 0.4473], ["Ba", 0.4164, 0.1049, 0.7472], ["O", 0.0774, 0.4227, 0.4817], ["Ba", 0.0923, 0.6259, 0.9122], ["O", 0.3377, 0.6785, 0.437], ["Ba", 0.6266, 0.5732, 0.6376], ["Al", 0.28, 0.7269, 0.9613], ["Ba", 0.2947, 0.4529, 0.4568], ["Al", 0.9515, 0.4126, 0.9461], ["Ba", 0.7529, 0.7733, 0.9518], ["O", 0.0907, 0.8412, 0.7313], ["Ba", 0.256, 0.0287, 0.4577], ["Ba", 0.0335, 0.9716, 0.9428], ["O", 0.6138, 0.6957, 0.5817], ["O", 0.9212, 0.2752, 0.9602], ["O", 0.5103, 0.4292, 0.4336], ["Ba", 0.2405, 0.2562, 0.9356], ["O", 0.0887, 0.0788, 0.743], ["O", 0.6291, 0.035, 0.4171], ["O", 0.4079, 0.7912, 0.9733], ["Al", 0.463, 0.2313, 0.8609], ["Ba", 0.7451, 0.9042, 0.6915], ["O", 0.2536, 0.5824, 0.7821], ["Al", 0.2443, 0.7517, 0.4652], ["O", 0.1944, 0.8492, 0.5944], ["Ba", 0.7633, 0.6549, 0.7741], ["Al", 0.0331, 0.5601, 0.4735], ["O", 0.5497, 0.3453, 0.84], ["O", 0.2382, 0.4498, 0.6326]]}, "definitions": "The barrier for holes is the channel's valence edge less the insulator's, and that for electrons is the insulator's conduction edge less the channel's. By our own rule, the glass's valence edge passes over one filled level for every 20 anions, which in oxides usually puts it 0.2 to 0.7 eV under the highest, and with nitrogen can put it further. Its conduction edge passes over up to as many empty levels that are spread over fewer than ten atoms.", "run_times": ["r²SCAN and HSE06 on the channel's crystal in our DFT code (8 atoms): 279 s on 16 vCPUs (AMD EPYC).", "melt, quench and vibrations of the glass with PET-MAD, 6 runs (99 atoms): 1,309 to 2,111 s each on 4 vCPUs (AMD EPYC).", "r²SCAN relaxation of the glass in our DFT code, 6 runs (99 atoms): 98 to 584 s each on 16 vCPUs (AMD EPYC).", "levels of the glass in our DFT code, once with HSE06 and twice with dielectric-dependent PBE0, 6 runs (99 atoms): 202 to 371 s each on 16 vCPUs (AMD EPYC).", "melt and quench of the insulator on the channel with PET-MAD, 10 runs (243 atoms): 943 to 1,547 s each on 16 vCPUs (AMD EPYC).", "r²SCAN relaxation of the stack in our DFT code, 10 runs (243 atoms): 413 to 947 s each on 16 vCPUs (AMD EPYC, Intel Xeon)."]}